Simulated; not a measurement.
{"series": "on hydroxylated bixbyite In₂O₃(111), with 3.4 bridging OH per nm²: ZnL₂ binds at O–H and loses L as HL", "what_changes": "the ligand L", "about": "These values are gathered from the members' own records, and the series may have further members that aren't given here. A pair of members is compared in the methods that have both. The methods disagree on it if two put it in opposite orders, each by more than any stated margin, and it's otherwise too close to tell if one is within that margin. Signs are counted likewise. A percentage is null where the mean size is within the margin. Agreement between methods doesn't show that they're right.", "quantities": [{"quantity": "the barrier from the lowest earlier minimum on the surface to the saddle, in eV", "methods_and_checks": ["Plane-wave PAW DFT on slabs in the DFT code, with no zero-point terms. A learned potential proposed the structures, r²SCAN+rVV10 converged them, and any other method is a single point on those. This sort of step missed our check against measurements. Against 4 measured apparent activation energies, of silanes with silica's OH and of water with Al–CH₃, with zero-point terms added, r²SCAN+rVV10 was off by 0.27 eV on average (31% of their mean size), and too low in 2. On the same structures the error was 0.26 eV (30%) in HSE06-D3(BJ), 0.28 eV (33%) in rev-vdW-DF2, 0.48 eV (56%) in RPBE. Of 5 differences over 0.3 eV between those cases, r²SCAN+rVV10 had the right sign in 3, and was off by 0.45 eV (55%) on average. One reference was measured in supercritical CO₂, and one is our slope through two measured rates. No barrier of a metal precursor, or on a nitride, was checked. As a rough test of energies, one molecule's ligand exchanges in r²SCAN+rVV10 released this share of a whole cycle's measured heat, which includes the film's condensation: 72% for Al₂O₃. RPBE has no dispersion term, so can put a state that dispersion binds, as it does a large adsorbed molecule, far too high. The methods' agreement is therefore also counted without it."], "members": [{"member": "Cl", "r²SCAN+rVV10": 2.14, "HSE06-D3(BJ)": 2.31, "rev-vdW-DF2": 1.8, "RPBE": 1.52, "ωB97M-V": 2.24}, {"member": "Me", "r²SCAN+rVV10": 0.85, "HSE06-D3(BJ)": 0.97, "rev-vdW-DF2": 0.81, "RPBE": 0.83, "ωB97M-V": 1.08}], "agreement": {"margin": 0.03, "all methods but RPBE": {"on_each_member's_sign": {"agree": 2, "disagree": 0}, "on_each_pair's_order": {"agree": 1, "disagree": 0}}, "all methods": {"on_each_member's_sign": {"agree": 2, "disagree": 0}, "on_each_pair's_order": {"agree": 1, "disagree": 0}}, "HSE06-D3(BJ) against r²SCAN+rVV10": {"on_each_member's_sign": {"agree": 2, "disagree": 0}, "on_each_pair's_order": {"agree": 1, "disagree": 0}, "mean_difference": 0.145, "mean_absolute_difference_as_percent_of_the_mean_size": 9.7, "mean_absolute_difference_in_changes_between_members_as_percent_of_their_mean_size": 3.9}, "rev-vdW-DF2 against r²SCAN+rVV10": {"on_each_member's_sign": {"agree": 2, "disagree": 0}, "on_each_pair's_order": {"agree": 1, "disagree": 0}, "mean_difference": -0.19, "mean_absolute_difference_as_percent_of_the_mean_size": 12.7, "mean_absolute_difference_in_changes_between_members_as_percent_of_their_mean_size": 23.3}, "ωB97M-V against r²SCAN+rVV10": {"on_each_member's_sign": {"agree": 2, "disagree": 0}, "on_each_pair's_order": {"agree": 1, "disagree": 0}, "mean_difference": 0.165, "mean_absolute_difference_as_percent_of_the_mean_size": 11.0, "mean_absolute_difference_in_changes_between_members_as_percent_of_their_mean_size": 10.1}, "RPBE against r²SCAN+rVV10": {"on_each_member's_sign": {"agree": 2, "disagree": 0}, "on_each_pair's_order": {"agree": 1, "disagree": 0}, "mean_difference": -0.32, "mean_absolute_difference_as_percent_of_the_mean_size": 21.4, "mean_absolute_difference_in_changes_between_members_as_percent_of_their_mean_size": 46.5}}}, {"quantity": "the largest rise on the whole way from the reactants to the products, any desorption included, in eV", "methods_and_checks": ["Plane-wave PAW DFT on slabs in the DFT code, with no zero-point terms. A learned potential proposed the structures, r²SCAN+rVV10 converged them, and any other method is a single point on those. This sort of step missed our check against measurements. Against 4 measured apparent activation energies, of silanes with silica's OH and of water with Al–CH₃, with zero-point terms added, r²SCAN+rVV10 was off by 0.27 eV on average (31% of their mean size), and too low in 2. On the same structures the error was 0.26 eV (30%) in HSE06-D3(BJ), 0.28 eV (33%) in rev-vdW-DF2, 0.48 eV (56%) in RPBE. Of 5 differences over 0.3 eV between those cases, r²SCAN+rVV10 had the right sign in 3, and was off by 0.45 eV (55%) on average. One reference was measured in supercritical CO₂, and one is our slope through two measured rates. No barrier of a metal precursor, or on a nitride, was checked. As a rough test of energies, one molecule's ligand exchanges in r²SCAN+rVV10 released this share of a whole cycle's measured heat, which includes the film's condensation: 72% for Al₂O₃. RPBE has no dispersion term, so can put a state that dispersion binds, as it does a large adsorbed molecule, far too high. The methods' agreement is therefore also counted without it."], "members": [{"member": "Cl", "r²SCAN+rVV10": 2.41, "HSE06-D3(BJ)": 2.44, "rev-vdW-DF2": 2.01, "RPBE": 1.52, "ωB97M-V": 2.42}, {"member": "Me", "r²SCAN+rVV10": 0.85, "HSE06-D3(BJ)": 0.97, "rev-vdW-DF2": 0.81, "RPBE": 0.93, "ωB97M-V": 1.08}], "agreement": {"margin": 0.03, "all methods but RPBE": {"on_each_member's_sign": {"agree": 2, "disagree": 0}, "on_each_pair's_order": {"agree": 1, "disagree": 0}}, "all methods": {"on_each_member's_sign": {"agree": 2, "disagree": 0}, "on_each_pair's_order": {"agree": 1, "disagree": 0}}, "HSE06-D3(BJ) against r²SCAN+rVV10": {"on_each_member's_sign": {"agree": 2, "disagree": 0}, "on_each_pair's_order": {"agree": 1, "disagree": 0}, "mean_difference": 0.075, "mean_absolute_difference_as_percent_of_the_mean_size": 4.6, "mean_absolute_difference_in_changes_between_members_as_percent_of_their_mean_size": 5.8}, "rev-vdW-DF2 against r²SCAN+rVV10": {"on_each_member's_sign": {"agree": 2, "disagree": 0}, "on_each_pair's_order": {"agree": 1, "disagree": 0}, "mean_difference": -0.22, "mean_absolute_difference_as_percent_of_the_mean_size": 13.5, "mean_absolute_difference_in_changes_between_members_as_percent_of_their_mean_size": 23.1}, "ωB97M-V against r²SCAN+rVV10": {"on_each_member's_sign": {"agree": 2, "disagree": 0}, "on_each_pair's_order": {"agree": 1, "disagree": 0}, "mean_difference": 0.12, "mean_absolute_difference_as_percent_of_the_mean_size": 7.4, "mean_absolute_difference_in_changes_between_members_as_percent_of_their_mean_size": 14.1}, "RPBE against r²SCAN+rVV10": {"on_each_member's_sign": {"agree": 2, "disagree": 0}, "on_each_pair's_order": {"agree": 1, "disagree": 0}, "mean_difference": -0.405, "mean_absolute_difference_as_percent_of_the_mean_size": 29.8, "mean_absolute_difference_in_changes_between_members_as_percent_of_their_mean_size": 62.2}}}, {"quantity": "the saddle's energy from the gas, in eV", "methods_and_checks": ["Plane-wave PAW DFT on slabs in the DFT code, with no zero-point terms. A learned potential proposed the structures, r²SCAN+rVV10 converged them, and any other method is a single point on those. This sort of step missed our check against measurements. Against 4 measured apparent activation energies, of silanes with silica's OH and of water with Al–CH₃, with zero-point terms added, r²SCAN+rVV10 was off by 0.27 eV on average (31% of their mean size), and too low in 2. On the same structures the error was 0.26 eV (30%) in HSE06-D3(BJ), 0.28 eV (33%) in rev-vdW-DF2, 0.48 eV (56%) in RPBE. Of 5 differences over 0.3 eV between those cases, r²SCAN+rVV10 had the right sign in 3, and was off by 0.45 eV (55%) on average. One reference was measured in supercritical CO₂, and one is our slope through two measured rates. No barrier of a metal precursor, or on a nitride, was checked. As a rough test of energies, one molecule's ligand exchanges in r²SCAN+rVV10 released this share of a whole cycle's measured heat, which includes the film's condensation: 72% for Al₂O₃. RPBE has no dispersion term, so can put a state that dispersion binds, as it does a large adsorbed molecule, far too high. The methods' agreement is therefore also counted without it."], "members": [{"member": "Cl", "r²SCAN+rVV10": -0.34, "HSE06-D3(BJ)": -0.28, "rev-vdW-DF2": -0.15, "RPBE": 0.6, "ωB97M-V": -0.17}, {"member": "Me", "r²SCAN+rVV10": -0.28, "HSE06-D3(BJ)": -0.27, "rev-vdW-DF2": 0.0, "RPBE": 0.92, "ωB97M-V": 0.01}], "agreement": {"margin": 0.03, "all methods but RPBE": {"on_each_member's_sign": {"agree": 1, "disagree": 0, "too_close_to_tell": 1}, "on_each_pair's_order": {"agree": 0, "disagree": 0, "too_close_to_tell": 1}}, "all methods": {"on_each_member's_sign": {"agree": 0, "disagree": 2}, "on_each_pair's_order": {"agree": 0, "disagree": 0, "too_close_to_tell": 1}}, "HSE06-D3(BJ) against r²SCAN+rVV10": {"on_each_member's_sign": {"agree": 2, "disagree": 0}, "on_each_pair's_order": {"agree": 0, "disagree": 0, "too_close_to_tell": 1}, "mean_difference": 0.035, "mean_absolute_difference_as_percent_of_the_mean_size": 11.3, "mean_absolute_difference_in_changes_between_members_as_percent_of_their_mean_size": 83.3}, "rev-vdW-DF2 against r²SCAN+rVV10": {"on_each_member's_sign": {"agree": 1, "disagree": 0, "too_close_to_tell": 1}, "on_each_pair's_order": {"agree": 1, "disagree": 0}, "mean_difference": 0.235, "mean_absolute_difference_as_percent_of_the_mean_size": 75.8, "mean_absolute_difference_in_changes_between_members_as_percent_of_their_mean_size": 150.0}, "ωB97M-V against r²SCAN+rVV10": {"on_each_member's_sign": {"agree": 1, "disagree": 0, "too_close_to_tell": 1}, "on_each_pair's_order": {"agree": 1, "disagree": 0}, "mean_difference": 0.23, "mean_absolute_difference_as_percent_of_the_mean_size": 74.2, "mean_absolute_difference_in_changes_between_members_as_percent_of_their_mean_size": 200.0}, "RPBE against r²SCAN+rVV10": {"on_each_member's_sign": {"agree": 0, "disagree": 2}, "on_each_pair's_order": {"agree": 1, "disagree": 0}, "mean_difference": 1.07, "mean_absolute_difference_as_percent_of_the_mean_size": 345.2, "mean_absolute_difference_in_changes_between_members_as_percent_of_their_mean_size": 433.3}}}, {"quantity": "the adsorption energy, in eV", "methods_and_checks": ["Plane-wave PAW DFT on slabs in the DFT code, with no zero-point terms. A learned potential proposed the structures, r²SCAN+rVV10 converged them, and any other method is a single point on those. This sort of step missed our check against measurements. Against 4 measured apparent activation energies, of silanes with silica's OH and of water with Al–CH₃, with zero-point terms added, r²SCAN+rVV10 was off by 0.27 eV on average (31% of their mean size), and too low in 2. On the same structures the error was 0.26 eV (30%) in HSE06-D3(BJ), 0.28 eV (33%) in rev-vdW-DF2, 0.48 eV (56%) in RPBE. Of 5 differences over 0.3 eV between those cases, r²SCAN+rVV10 had the right sign in 3, and was off by 0.45 eV (55%) on average. One reference was measured in supercritical CO₂, and one is our slope through two measured rates. No barrier of a metal precursor, or on a nitride, was checked. As a rough test of energies, one molecule's ligand exchanges in r²SCAN+rVV10 released this share of a whole cycle's measured heat, which includes the film's condensation: 72% for Al₂O₃. RPBE has no dispersion term, so can put a state that dispersion binds, as it does a large adsorbed molecule, far too high. The methods' agreement is therefore also counted without it."], "members": [{"member": "Cl", "note": "In its adsorbed state a bond of the surface's own has already changed.", "r²SCAN+rVV10": -2.48, "HSE06-D3(BJ)": -2.59, "rev-vdW-DF2": -1.94, "RPBE": -0.92, "ωB97M-V": -2.42}, {"member": "Me", "r²SCAN+rVV10": -1.06, "HSE06-D3(BJ)": -1.06, "rev-vdW-DF2": -0.71, "RPBE": 0.21, "ωB97M-V": -1.02}], "agreement": {"margin": 0.03, "all methods but RPBE": {"on_each_member's_sign": {"agree": 2, "disagree": 0}, "on_each_pair's_order": {"agree": 1, "disagree": 0}}, "all methods": {"on_each_member's_sign": {"agree": 1, "disagree": 1}, "on_each_pair's_order": {"agree": 1, "disagree": 0}}, "HSE06-D3(BJ) against r²SCAN+rVV10": {"on_each_member's_sign": {"agree": 2, "disagree": 0}, "on_each_pair's_order": {"agree": 1, "disagree": 0}, "mean_difference": -0.055, "mean_absolute_difference_as_percent_of_the_mean_size": 3.1, "mean_absolute_difference_in_changes_between_members_as_percent_of_their_mean_size": 7.7}, "rev-vdW-DF2 against r²SCAN+rVV10": {"on_each_member's_sign": {"agree": 2, "disagree": 0}, "on_each_pair's_order": {"agree": 1, "disagree": 0}, "mean_difference": 0.445, "mean_absolute_difference_as_percent_of_the_mean_size": 25.1, "mean_absolute_difference_in_changes_between_members_as_percent_of_their_mean_size": 13.4}, "ωB97M-V against r²SCAN+rVV10": {"on_each_member's_sign": {"agree": 2, "disagree": 0}, "on_each_pair's_order": {"agree": 1, "disagree": 0}, "mean_difference": 0.05, "mean_absolute_difference_as_percent_of_the_mean_size": 2.8, "mean_absolute_difference_in_changes_between_members_as_percent_of_their_mean_size": 1.4}, "RPBE against r²SCAN+rVV10": {"on_each_member's_sign": {"agree": 1, "disagree": 1}, "on_each_pair's_order": {"agree": 1, "disagree": 0}, "mean_difference": 1.42, "mean_absolute_difference_as_percent_of_the_mean_size": 79.9, "mean_absolute_difference_in_changes_between_members_as_percent_of_their_mean_size": 20.4}}}, {"quantity": "the reaction energy, in eV", "methods_and_checks": ["Plane-wave PAW DFT on slabs in the DFT code, with no zero-point terms. A learned potential proposed the structures, r²SCAN+rVV10 converged them, and any other method is a single point on those. This sort of step missed our check against measurements. Against 4 measured apparent activation energies, of silanes with silica's OH and of water with Al–CH₃, with zero-point terms added, r²SCAN+rVV10 was off by 0.27 eV on average (31% of their mean size), and too low in 2. On the same structures the error was 0.26 eV (30%) in HSE06-D3(BJ), 0.28 eV (33%) in rev-vdW-DF2, 0.48 eV (56%) in RPBE. Of 5 differences over 0.3 eV between those cases, r²SCAN+rVV10 had the right sign in 3, and was off by 0.45 eV (55%) on average. One reference was measured in supercritical CO₂, and one is our slope through two measured rates. No barrier of a metal precursor, or on a nitride, was checked. As a rough test of energies, one molecule's ligand exchanges in r²SCAN+rVV10 released this share of a whole cycle's measured heat, which includes the film's condensation: 72% for Al₂O₃. RPBE has no dispersion term, so can put a state that dispersion binds, as it does a large adsorbed molecule, far too high. The methods' agreement is therefore also counted without it."], "members": [{"member": "Cl", "r²SCAN+rVV10": -0.07, "HSE06-D3(BJ)": -0.16, "rev-vdW-DF2": 0.06, "RPBE": 0.43, "ωB97M-V": 0.0}, {"member": "Me", "r²SCAN+rVV10": -1.44, "HSE06-D3(BJ)": -1.47, "rev-vdW-DF2": -1.26, "RPBE": -0.99, "ωB97M-V": -1.34}], "agreement": {"margin": 0.03, "all methods but RPBE": {"on_each_member's_sign": {"agree": 1, "disagree": 1}, "on_each_pair's_order": {"agree": 1, "disagree": 0}}, "all methods": {"on_each_member's_sign": {"agree": 1, "disagree": 1}, "on_each_pair's_order": {"agree": 1, "disagree": 0}}, "HSE06-D3(BJ) against r²SCAN+rVV10": {"on_each_member's_sign": {"agree": 2, "disagree": 0}, "on_each_pair's_order": {"agree": 1, "disagree": 0}, "mean_difference": -0.06, "mean_absolute_difference_as_percent_of_the_mean_size": 7.9, "mean_absolute_difference_in_changes_between_members_as_percent_of_their_mean_size": 4.4}, "rev-vdW-DF2 against r²SCAN+rVV10": {"on_each_member's_sign": {"agree": 1, "disagree": 1}, "on_each_pair's_order": {"agree": 1, "disagree": 0}, "mean_difference": 0.155, "mean_absolute_difference_as_percent_of_the_mean_size": 20.5, "mean_absolute_difference_in_changes_between_members_as_percent_of_their_mean_size": 3.6}, "ωB97M-V against r²SCAN+rVV10": {"on_each_member's_sign": {"agree": 1, "disagree": 0, "too_close_to_tell": 1}, "on_each_pair's_order": {"agree": 1, "disagree": 0}, "mean_difference": 0.085, "mean_absolute_difference_as_percent_of_the_mean_size": 11.3, "mean_absolute_difference_in_changes_between_members_as_percent_of_their_mean_size": 2.2}, "RPBE against r²SCAN+rVV10": {"on_each_member's_sign": {"agree": 1, "disagree": 1}, "on_each_pair's_order": {"agree": 1, "disagree": 0}, "mean_difference": 0.475, "mean_absolute_difference_as_percent_of_the_mean_size": 62.9, "mean_absolute_difference_in_changes_between_members_as_percent_of_their_mean_size": 3.6}}}]}